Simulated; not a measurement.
{"formula": "Ce2YSc3P6", "space_group": "C2/m", "property": "magnetic ground state among collinear orders", "method": {"name": "r²SCAN", "program": "dft", "known_error": "On compounds of Ce, Yb and the actinides in our tests, it told rightly whether a magnet has a net moment or is an antiferromagnet in 29 of 41, and gave moments to 30 of 43 that have no magnetic order. Its competing phases and elements may have used any of our builds. Put on one zero, their energies agreed within 0.13 meV per atom in nine of ten, but about one magnetic run in fifty ended in another state."}, "notes": ["The moments are spins alone, and a site's is that within a sphere whose radius is about 0.4 of its atom's shortest bond.", "The polarisation is averaged over about 0.1 eV.", "r²SCAN leaves the 4f electron of trivalent Ce at the Fermi level, which can make an insulator a metal. A partly filled 4f shell has several states in r²SCAN, and a calculation can end in one that is up to 0.1 eV per atom above the lowest.", "r²SCAN can give a metal moments that are too large, or that the real one lacks, and can choose the wrong order.", "The moment on Ce is the spin alone, without the orbital moment, which opposes the spin and is usually larger."], "caution": "Some of these results are doubtful; see the notes after them.", "values": {"magnetic_order": "ferromagnetic", "kind_of_order_is_decided_in_this_method": false, "net_moment_μB_per_formula_unit": 1.49, "magnetisation_T": 0.067, "site_moments_μB": {"Ce": 0.73}, "spin_polarisation_at_fermi_level_percent": 81, "list_of_orders": [{"order": "parallel spins", "energy_meV_per_magnetic_atom": 0}, {"order": "spins opposed in none of the Ce–Ce pairs at 3.95 Å and all at 6.81 Å", "energy_meV_per_magnetic_atom": 0.2}, {"order": "spins opposed in 1/3 of the Ce–Ce pairs at 3.95 Å and none at 6.81 Å", "energy_meV_per_magnetic_atom": 2.0}, {"order": "spins opposed in 1/3 of the Ce–Ce pairs at 3.95 Å and 1/4 at 6.81 Å", "energy_meV_per_magnetic_atom": 2.4}, {"order": "spins opposed in all of the Ce–Ce pairs at 3.95 Å and half at 6.81 Å", "energy_meV_per_magnetic_atom": 6.7}]}, "structure": {"cell": {"a": 6.836, "b": 11.839, "c": 6.806, "beta": 109.57}, "sites": [["Ce", "4g", 0, 0.3334, 0], ["Y", "2a", 0, 0, 0], ["Sc", "2d", 0, 0.5, 0.5], ["Sc", "4h", 0, 0.1672, 0.5], ["P", "4i", 0.24, 0, 0.7297], ["P", "8j", 0.2452, 0.335, 0.7307]], "relaxed_in": "r²SCAN", "starting_structure": "a calculated one from the Alexandria database"}, "ground_state": {"method": "r²SCAN", "program": "dft", "energy_above_hull_meV_per_atom": 33}, "notes_on_the_results": {"notes": ["By their coarse meshes of k-points, the list's energies can be several meV off.", "The magnetic order is undecided, since the lowest states are too close to rank with confidence. One of them has opposed spins and no net moment, and the values are for another.", "This is the lowest state found from 13 collinear starts. The list's distances and energies, per Ce, are from rougher runs with fewer k-points, on the structure relaxed from parallel spins. With the full k-points, and relaxed only where that promised a gain, the best other state lies 0.1 meV per Ce higher. The list leaves out further states, from +2.9 up."]}}